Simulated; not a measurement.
{"what": "Modifying a surface, as before an etch: added S, on bare Au(100)", "coverage": "24 S atoms in the cell, which is 17.8 per nm², or 3/2 for each (1×1) cell of the unreconstructed face", "series": "The coverage changes, through 1, 4, 8, 12, 16 and 24 in the cell.", "method": "Plane-wave PAW DFT in our DFT code, with a smooth cutoff centred on 570 eV, a Γ-centred 3×3 mesh, a dipole correction, and Gaussian smearing of 0.2 eV, extrapolated to zero. Slabs and gases were relaxed in r²SCAN+rVV10. RPBE and rev-vdW-DF2 are single points on the r²SCAN+rVV10 structures and lattice, and of those only rev-vdW-DF2 has dispersion. The cell keeps the untreated lattice, so a modified layer can be strained. Energies have no zero-point, thermal or spin–orbit terms, and none is a barrier. Each slab's energy had a search for lower electronic states, spin-polarised ones included. Each gas is the lowest of a few shapes, in each functional's own lowest spin, which needn't be the measured ground state.", "starting_surface": "Au₈₀, over 134.5 Å². The slab was cut from the bulk crystal, with 5 atomic layers. The lowest 2 are held at the bulk's places. It lacks any reconstruction that needs a larger cell or another number of atoms, which the real clean face can have.", "search": "Basin hopping with short anneals, on the learned potentials PET-MAD-XS and PET-MAD-S (1.6), which have no spin, tried 29,043 structures, with the added atoms on the surface, in its bonds and beneath it. From the lowest, 400 more were tried on another learned potential. The lowest structures on like materials and with other added elements were also tried here, first on a learned potential. The surface's own atoms could move, but none was added or lost. A structure didn't count if a molecule had come off, if two like added atoms had bonded, if one lay among the held atoms, or if it stood over 6 Å above the starting top. DFT calculated 20 of them and relaxed 6, with PET-MAD-S choosing the optimiser's steps. DFT ranked them without spin, apart from the few that had a search for lower states. The lowest in this cell needn't be the real surface's form, nor one that it can reach.", "known_errors": "This kind's check against measurements passed for structures, and missed for energies and levels. In r²SCAN+rVV10, 25 bond lengths of adatoms on metals, Si and Ge were off by a mean 1.3% (0.03 Å), and the commonest site was right in all 30 layers, though for I on Ni(100) the lowest structure was a rebuilt one, and not the measured overlayer. It overbound H, O, Cl and I on metals by a mean 12% of the bond to the free atom (0.41 eV in 14 cases, against a mark of 8%), and by 28% in the four with a halogen. On those 14, rev-vdW-DF2 erred by 12% and RPBE by 5%. They take the lowest calculated coverage, which can be below the measured one. In r²SCAN+rVV10, eight changes of a work function, ionisation energy or electron affinity were off by a mean 38% (0.51 eV, against a mark of 25%), and 11 of 12 measured signs were right. The largest error was 87% (2.6 eV), for O on diamond, where the search found a rebuilt layer that the real surface needn't have. Against nine measured enthalpies of reactions among main-group gases, the bare electronic energies were off by a mean 2% (0.16 eV) in r²SCAN+rVV10, 8% in RPBE, 5% in rev-vdW-DF2 and 2% in HSE06. Against four of tungsten's fluorides, which also lack spin–orbit coupling, r²SCAN+rVV10 overbound by a mean 7% (0.9 eV). Removal energies haven't been checked against measurements, and aren't etch rates. They can jump by several eV between coverages, with how well the hole heals. Of about 1,600 whose remaining atoms another calculation also reached, a fifth were over 10% lower with the rest in its lowest known form. RPBE's removal energies can be far below the others'. In one test each on Si, TiN and HfO₂, relaxing the slabs in RPBE at its own volume raised them by 1, 5 and 19% (up to 0.65 eV), which closed under a fifth of that difference. A second search, twice as hard and from another seed, ended over 0.05 eV a cell above or below the first in 3 of 78 plain overlayers, and in 33 of 76 rebuilt layers. Those 33 differed by a median 3% of the mean reaction energy (0.04 eV), and four by over 10%. On the same structures and one k-point, VASP differed from our DFT code by a mean 0.7% in both 173 reaction energies (0.01 eV) and 100 removal energies (0.03 eV). Lower structures can still have been missed. A rebuilt layer's shift of levels depends on the structure that its search ended in, which all the methods share. In 76 such layers a second search moved it by a mean 22% (0.24 eV) in r²SCAN+rVV10, and by up to 2 eV, with a change of sign. It moved 78 plain overlayers' shifts by a mean 4%, and seven of those by 0.05 to 0.5 eV.", "lowest_structure_in_r²SCAN+rVV10": "Back bonds broken in the cell: 150. Added atoms that lie beneath a neighbour: 13. Atoms other than H, N, O, S and halogens that lie over 1.2 Å from the starting places that they best match: 31 Au (up to 7.1 Å; 24 lifted by over 1.5 Å, and at most 6.9). With so many moved, another matching of the atoms could give far fewer broken and new bonds. New bonds among the surface's own atoms: 14 Au–Au.", "reaction_energies_eV (negative is downhill)": [{"reaction": "1/2 S₂(g) → S(surface)", "mean_from_the_starting_surface": {"r²SCAN+rVV10": -0.86, "RPBE": -0.59, "rev-vdW-DF2": -0.85}, "methods_on_its_sign": "they agree", "mean_from_16_to_24_in_the_cell": {"r²SCAN+rVV10": -0.71, "RPBE": -0.48, "rev-vdW-DF2": -0.71}}, {"reaction": "S(g) → S(surface)", "mean_from_the_starting_surface": {"r²SCAN+rVV10": -3.29, "RPBE": -2.93, "rev-vdW-DF2": -3.31}, "methods_on_its_sign": "they agree"}, {"reaction": "H₂S(g) → S(surface) + H₂(g)", "mean_from_the_starting_surface": {"r²SCAN+rVV10": -0.05, "RPBE": 0.17, "rev-vdW-DF2": -0.08}, "methods_on_its_sign": "they disagree, though the two with dispersion agree"}], "taking_off_an_atom": {"about": "The energy to take one atom of the surface into the gas, alone or with ligands from within 5 Å. PET-MAD-S ranked up to 12 unlike atoms that have enough within that reach, mostly with only their own and the nearest others, and DFT relaxed what the easiest of those left behind. That had no further search, so each value is an upper bound on its reaction's energy in this cell. A lone atom was taken from a modified site. Bonds and moves are net changes, since a like atom can drop into the hole. Only these products were tried.", "from_this_surface": [{"leaves_as": "Au(g)", "its_unpaired_electrons_in_r²SCAN+rVV10": 1, "energy_eV": {"r²SCAN+rVV10": 4.04, "RPBE": 3.26, "rev-vdW-DF2": 3.65}, "methods_on_the_sign": "they agree", "bonds_cut": {"Au–Au": 2, "Au–S": 2}, "net_bonds_gained_by_the_rest": {"Au–Au": 1, "S–S": 1}, "atoms_tried": 12, "largest_move_of_the_rest_Å": 1.8}], "from_the_starting_surface": [{"leaves_as": "Au(g)", "its_unpaired_electrons_in_r²SCAN+rVV10": 1, "energy_eV": {"r²SCAN+rVV10": 4.23, "RPBE": 2.85, "rev-vdW-DF2": 3.81}, "methods_on_the_sign": "they agree", "bonds_cut": {"Au–Au": 8}, "atoms_tried": 1, "largest_move_of_the_rest_Å": 0.12}]}, "the_modified_layer": {"about": "All in r²SCAN+rVV10, as means over each group. For the surface's own atoms, two numbers are the values before and after the modification. Bonds are judged by distance. A back bond joins two of the starting surface's atoms, other than H and terminal groups, and counts as broken once it's 25% longer or another atom has gone into it. ICOHP (more negative for a stronger covalent bond, and not a bond energy) and the bond order ICOBI come from our DFT code's own, still provisional projection, and compare only between bonds of the same elements. Bader's charges are left out where their basins are in doubt. Löwdin's depend on the projection, and show only trends.", "added_atoms": [{"atoms": "11 S, bonded to 3 Au", "height_over_those_Å": 0.82, "Bader_charge_e": -0.31, "Löwdin_charge_e": -0.48, "S–Au": {"length_Å": 2.323, "range_Å": [2.29, 2.42], "ICOHP_eV": -2.98, "ICOBI": 0.47}}, {"atoms": "9 S, bonded to 4 Au, with at least one of those over 0.6 Å above it", "height_over_those_Å": 0.15, "Bader_charge_e": -0.34, "Löwdin_charge_e": -0.49, "S–Au": {"length_Å": 2.388, "range_Å": [2.3, 2.69], "ICOHP_eV": -2.46, "ICOBI": 0.37}}, {"atoms": "3 S, bonded to 3 Au, with at least one of those over 0.6 Å above it", "height_over_those_Å": -0.82, "Bader_charge_e": -0.33, "Löwdin_charge_e": -0.49, "S–Au": {"length_Å": 2.317, "ICOHP_eV": -3.0, "ICOBI": 0.47}}, {"atoms": "1 S, bonded to 5 Au, with at least one of those over 0.6 Å above it", "height_over_those_Å": 0.43, "Bader_charge_e": -0.36, "Löwdin_charge_e": -0.51, "S–Au": {"length_Å": 2.462, "range_Å": [2.33, 2.69], "ICOHP_eV": -2.03, "ICOBI": 0.29}}], "lowest_and_highest_added_atom_over_the_starting_top_Å": [-2.78, 5.56], "mean_distance_to_the_nearest_like_added_atom_Å": {"S": 3.63}, "the_surface's_atoms": [{"atoms": "13 Au, bonded to 1 S of the added atoms", "rise_Å": -0.03, "Bader_charge_e": [0.01, 0.08], "change_of_Löwdin_charge_e": 0.09, "back_bonds_an_atom": {"before": 12.0, "kept": 8.5, "broken": 3.5}, "kept_back_bonds": {"to": "Au", "length_Å": [2.9, 2.919], "ICOHP_eV": [-0.67, -0.66], "ICOBI": [0.092, 0.101]}}, {"atoms": "9 Au, bonded to 2 S of the added atoms", "rise_Å": 0.88, "Bader_charge_e": [-0.01, 0.18], "change_of_Löwdin_charge_e": 0.27, "back_bonds_an_atom": {"before": 9.8, "kept": 4.2, "broken": 5.6, "new": {"Au": 0.7}}, "kept_back_bonds": {"to": "Au", "length_Å": [2.894, 3.162], "ICOHP_eV": [-0.68, -0.37], "ICOBI": [0.103, 0.059]}}, {"atoms": "23 lifted Au, bonded to 2 S of the added atoms", "rise_Å": 3.94, "Bader_charge_e": [0.0, 0.19], "change_of_Löwdin_charge_e": 0.27, "back_bonds_an_atom": {"before": 10.1, "kept": 2.4, "broken": 7.7, "new": {"Au": 1.0}}, "kept_back_bonds": {"to": "Au", "length_Å": [2.894, 3.175], "ICOHP_eV": [-0.69, -0.4], "ICOBI": [0.105, 0.065]}}, {"atoms": "1 Au, bonded to 3 S of the added atoms", "rise_Å": 0.29, "Bader_charge_e": [0.04, 0.29], "change_of_Löwdin_charge_e": 0.37, "back_bonds_an_atom": {"before": 12.0, "kept": 2.0, "broken": 10.0}, "kept_back_bonds": {"to": "Au", "length_Å": [2.9, 2.795], "ICOHP_eV": [-0.67, -0.83], "ICOBI": [0.096, 0.124]}}, {"atoms": "1 lifted Au, bonded to 3 S of the added atoms", "rise_Å": 1.71, "Bader_charge_e": [0.04, 0.26], "change_of_Löwdin_charge_e": 0.29, "back_bonds_an_atom": {"before": 12.0, "kept": 4.0, "broken": 8.0}, "kept_back_bonds": {"to": "Au", "length_Å": [2.891, 3.077], "ICOHP_eV": [-0.63, -0.46], "ICOBI": [0.091, 0.066]}}], "broken_back_bonds_in_the_cell": 150}, "levels_eV": {"work_function_before_and_after": {"r²SCAN+rVV10": [5.12, 5.99], "RPBE": [4.85, 5.65], "rev-vdW-DF2": [5.31, 5.99]}, "its_change": {"r²SCAN+rVV10": 0.87, "RPBE": 0.8, "rev-vdW-DF2": 0.68}}, "other_structures": {"others_that_r²SCAN+rVV10_relaxed_to_within_0.01_to_0.2_eV_a_cell": 1}, "structure": {"about": "Relaxed in r²SCAN+rVV10, in Cartesian Å, and without its 32 deepest atoms.", "cell": [[11.597, 0.0, 0.0], [0.0, 11.597, 0.0], [0.0, 0.0, 28.0]], "added": ["S 0.03 10.17 15.74", "S 2.98 1.00 15.53", "S 8.74 1.04 15.52", "S 5.90 10.31 15.46", "S 5.83 4.59 15.07", "S 8.73 6.71 14.97", "S 0.09 4.55 14.95", "S 3.00 6.77 14.85", "S 0.20 1.10 11.91", "S 3.02 10.07 11.66", "S 8.70 10.42 11.47", "S 5.73 0.83 11.35", "S 8.71 4.37 10.97", "S 6.03 6.64 10.95", "S 11.50 6.74 10.88", "S 3.06 4.59 10.77", "S 4.02 7.68 8.47", "S 9.80 2.28 8.33", "S 8.08 6.80 8.26", "S 7.06 11.19 8.24", "S 2.85 1.54 8.21", "S 11.51 9.90 8.19", "S 5.76 4.00 7.91", "S 0.12 5.81 7.41"], "others": ["Au 10.18 8.48 15.13", "Au 7.28 2.79 15.11", "Au 1.51 8.51 15.10", "Au 4.42 2.76 15.09", "Au 10.19 2.79 15.03", "Au 1.56 2.77 15.03", "Au 7.31 8.53 15.01", "Au 4.45 8.56 14.97", "Au 0.11 11.47 13.85", "Au 3.00 11.31 13.63", "Au 8.72 11.45 13.55", "Au 5.83 11.51 13.47", "Au 5.91 5.56 12.98", "Au 8.73 5.72 12.89", "Au 0.01 5.56 12.88", "Au 2.96 5.90 12.72", "Au 10.19 2.73 11.63", "Au 1.61 2.88 11.47", "Au 4.55 8.35 11.46", "Au 1.46 8.38 11.33", "Au 7.32 8.55 11.23", "Au 10.16 8.62 11.22", "Au 7.21 2.61 11.20", "Au 4.37 2.67 11.12", "Au 0.06 11.30 10.05", "Au 8.95 0.60 9.86", "Au 2.98 11.41 9.74", "Au 1.59 4.97 8.99", "Au 5.41 9.57 8.57", "Au 0.57 2.22 8.56", "Au 8.92 4.57 8.45", "Au 1.98 8.76 8.42", "Au 9.83 8.29 8.24", "Au 6.28 1.76 8.02", "Au 4.37 7.17 6.14", "Au 4.25 4.28 6.12", "Au 1.51 4.23 6.10", "Au 7.34 4.25 6.09", "Au 1.42 1.36 6.09", "Au 10.07 1.40 6.08", "Au 7.27 7.27 6.08", "Au 7.28 10.17 6.08", "Au 4.36 10.15 6.07", "Au 4.39 1.35 6.06", "Au 10.08 10.12 6.05", "Au 1.52 10.17 6.04", "Au 1.43 7.32 6.02", "Au 10.14 4.42 6.00"]}, "run_times": ["r²SCAN+rVV10 relaxation of the starting surface in our DFT code, with other functionals' single points (80 atoms): 1,830 s on 16 vCPUs (AMD EPYC).", "r²SCAN+rVV10 relaxations of a gas in our DFT code, with other functionals' single points, 5 runs (1 to 3 atoms): 29 to 671 s each on 8 vCPUs (AMD EPYC).", "relaxations with the treatment undone, on the learned potential PET-MAD-S (1.6): 18 s on 32 vCPUs (AMD EPYC).", "r²SCAN+rVV10 relaxations of the surfaces that products leave behind, in our DFT code, with other functionals' single points, 2 runs (79 to 103 atoms): 999 to 2,488 s each on 32 vCPUs (AMD EPYC, Intel Xeon 6975P-C).", "basin hopping on the learned potentials PET-MAD-XS and PET-MAD-S (1.6), 2 runs (104 atoms): 2,161 to 4,244 s each on 16 vCPUs (AMD EPYC, Intel Xeon).", "random changes to structures, with no calculation, 2 runs: 6 to 7 s each on 4 vCPUs (AMD EPYC).", "relaxations with a learned potential, and not DFT, 4 runs (104 atoms): 3 to 12 s each on one shared H100.", "r²SCAN+rVV10 relaxations of a coverage's candidates in our DFT code, with other functionals' single points (104 atoms): 4,032 s on 32 vCPUs (AMD EPYC)."]}